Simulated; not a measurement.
{"formula": "TaNb5C4", "space_group": "C2/m", "property": "surface energy and work function", "of": {"face": "(1 0 0)", "termination": "Nb2C, with TaNbC2 at 2.21 Å beneath it as cut"}, "method": {"name": "r²SCAN on a slab", "program": "dft", "known_error": "In our r²SCAN tests, work functions were 0.2 eV too low on average and up to 0.7 (37 faces of 16 crystals), and five elements' mean surface energies within 21% of measurement; compounds' are untested."}, "notes": ["The surface stress is rough: in our test on one face of a metal, it went from 0.8 to 1.9 N/m with the mesh and the thickness.", "The cut breaks 40.8 Nb–Nb (3.06 to 3.17 Å) and 10.2 Nb–C (2.23 Å) bonds per nm², for the two new faces together.", "The slab is bare and stoichiometric. A learned potential (PET-OMat) chose its cut and starting positions, from which r²SCAN relaxed it. A reconstruction may have been missed, and no other thickness was tried.", "The values leave out spin–orbit coupling."], "structure": {"cell": {"a": 13.698, "b": 3.128, "c": 6.27, "beta": 103.81}, "sites": [["Ta", "2a", 0, 0, 0], ["Nb", "2c", 0, 0, 0.5], ["Nb", "4i", 0.3333, 0, 0.6725], ["Nb", "4i", 0.3338, 0, 0.155], ["C", "4i", 0.1662, 0, 0.0859], ["C", "4i", 0.4969, 0, 0.7483]], "relaxed_in": "r²SCAN", "starting_structure": "a calculated one from the Alexandria database", "slab": {"atoms": 20, "thickness_A": 13.3, "surface_cell": {"a": 3.13, "b": 6.27, "gamma": 90.0}}}, "values": {"surface_energy_J_per_m2": 2.35, "work_function_eV": 4.21, "tensile_surface_stress_averaged_over_directions_N_per_m": 2.3, "outer_atoms_move_out_from_slab_middle_A": {"Nb": -0.1, "C": 0.09}}, "ground_state": {"method": "r²SCAN", "program": "dft", "energy_above_hull_meV_per_atom": 56, "magnetic_order": "none"}, "run_times": {"this_property": ["The learned potential PET-OMat, first guess at the structure, which DFT may not use (10 atoms): 13 s on 4 vCPUs (AMD EPYC).", "The learned potential PET-OMat, screening and relaxations of candidate slabs, 4 runs (at most 112 atoms): from 44 s (1 face) to 5.8 min (17 faces) on 16 vCPUs (AMD EPYC), summing to 9.3 min.", "r²SCAN relaxation in a fixed cell (20 atoms, 72 k-points, cell with vacuum, 5 steps): 61 s on 4 vCPUs (Intel Xeon 6975P-C).", "r²SCAN relaxation in a fixed cell, 2 runs (60 atoms, cell with vacuum): 6 s (36 k-points, 6 steps) and 6 s (30 k-points, 7 steps) on one H100 GPU.", "r²SCAN single point, 2 runs: 45 s (20 atoms, 162 k-points, cell with vacuum) and 73 s (10 atoms, 1,620 k-points) on 4 vCPUs.", "r²SCAN single point, 2 runs: 4 s (20 atoms, 819 k-points) and 5 s (60 atoms, 72 k-points, cell with vacuum) on one H100 GPU.", "r²SCAN single point, 2 runs: 55 s (20 atoms, 792 k-points) and 78 s (60 atoms, 63 k-points, cell with vacuum) on 16 vCPUs.", "r²SCAN relaxation in a fixed cell (30 atoms, 72 k-points, cell with vacuum, 6 steps): 52 s on 16 vCPUs (AMD EPYC).", "r²SCAN single point, 2 runs: 19 s (10 atoms, 1,584 k-points) and 63 s (30 atoms, 144 k-points, cell with vacuum) on 16 vCPUs (AMD EPYC).", "Together these used 3.9 vCPU-hours and 21 s of an H100.", "These runs were for 4 cuts of its faces together."]}}